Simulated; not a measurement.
{"formula": "BaSnSeS", "space_group": "P6_3mc", "property": "orbital make-up of the electronic states", "method": {"name": "r²SCAN+rVV10, with Löwdin's projections of the states", "program": "our DFT code", "known_error": "In our tests on 61 crystals, our DFT code and VASP agreed within 0.05 eV on a centre and 1 point on a share nine times in ten, but another choice of orbitals often changes a share by 10 to 60% of itself, and typically moves a centre by 0.1 eV, or by 0.3 for an early metal's d and 0.7 for a metal's p."}, "notes": ["Our DFT code projects the states on free atoms' orbitals, made orthogonal by Löwdin's method, and our own script averages over energy, so counts and shares are approximate.", "A shell's centre is the mean energy of the middle 80% of its filled states, over all its element's atoms, and its marks are the means around their 10% and 90% points. Its count includes its share of the bonds, so a formally empty shell has one too.", "Energies are from the valence-band top, and states are counted down to −17 eV. A shell may have gaps between its marks, so its centre is a mean and needn't be a level. Weight in a distant band can pull a mark far out, and the centre too.", "The shares of the highest filled and the lowest empty state are means over any states that are degenerate with them. Those within 0.3 eV can differ, since a flatter band nearby can outweigh that state.", "The rest of the states lies in shells that aren't named, such as most elements' outer s, or in no orbital, as between the atoms. Most metals' empty p shells aren't projected on, so their neighbours' counts and shares take in part of that weight.", "The empty d shell of Ba is projected on for the shares, and not for the counts.", "The d shell of Ba is wide enough to take in part of the neighbours' states, so its weight in the filled states can be too high.", "These states are calculated without spin–orbit coupling, which would split Ba 5p, Se 4p and Sn 5p."], "caution": "The crystal's structure or ground state is in some doubt; see the notes after the results.", "structure": {"cell": {"a": 5.077, "c": 11.851}, "sites": [["Ba", "2b", "1/3", "2/3", 0], ["Sn", "2a", 0, 0, 0.2239], ["Se", "2b", "1/3", "2/3", 0.6984], ["S", "2a", 0, 0, 0.4322]], "relaxed_in": "r²SCAN+rVV10", "starting_structure": "a calculated one from the Alexandria database"}, "values": {"filled_shells": {"Ba 5p": {"electrons_per_atom": 6.0, "centre_eV": -13.86, "lower_mark_eV": -14.6, "upper_mark_eV": -12.7}, "Sn 5s": {"electrons_per_atom": 1.8, "centre_eV": -6.5, "lower_mark_eV": -10.6, "upper_mark_eV": -1.3}, "Sn 5p": {"electrons_per_atom": 2.0, "centre_eV": null, "lower_mark_eV": null, "upper_mark_eV": -1.4}, "Se 4p": {"electrons_per_atom": 4.8, "centre_eV": -3.13, "lower_mark_eV": -5.4, "upper_mark_eV": -1.6}, "S 3p": {"electrons_per_atom": 5.1, "centre_eV": -3.22, "lower_mark_eV": -5.5, "upper_mark_eV": -2.2}}, "shares_within_0.3_eV_of_the_valence_band_top_percent": {"Se 4p": 42, "Sn 5s": 27, "Sn 5p": 14, "S 3p": 10, "Ba 5d": 3, "the rest": 4}, "shares_within_0.3_eV_of_the_conduction_band_bottom_percent": {"Sn 5p": 53, "Ba 5d": 16, "Se 4p": 13, "S 3p": 2, "Sn 5s": 2, "the rest": 14}, "shares_of_the_highest_filled_state_percent": {"Se 4p": 46, "Sn 5s": 30, "S 3p": 10, "Sn 5p": 10, "Ba 5d": 2, "the rest": 3}, "shares_of_the_lowest_empty_state_percent": {"Sn 5p": 58, "Ba 5d": 17, "Se 4p": 12, "S 3p": 1, "Sn 5s": 1, "the rest": 10}}, "ground_state": {"method": "r²SCAN+rVV10", "program": "our DFT code", "energy_above_hull_meV_per_atom": 147, "magnetic_order": "none"}, "notes_on_the_results": {"notes": ["Part of Sn 5p lies far down, among the s bands, which pull its lower mark down to −12.9 eV, and can pull its centre too, which comes out at −4.57 eV, so neither is given as a value.", "The highest energy at which Ba 5p holds most of the states is −13.64 eV, with no empty range between that and the next filled states.", "The remaining notes are on the crystal's structure and ground state.", "At its size, the gap in r²SCAN+rVV10 is typically 20 to 40% too narrow, by our tests, and can be under half the real one."]}, "run_times": {"this_property": ["Our DFT code, r²SCAN+rVV10 single point with density of states, 2 runs (8 atoms, 108 k-points, 845-point k-mesh for the density of states): 13 to 19 s each on 16 vCPUs.", "Of these, the runs added for the analysis of the shells (methods run: r²SCAN+rVV10) used 3.5 vCPU-minutes.", "Of these, the runs added for the analysis of the band edges (methods run: r²SCAN+rVV10) used 5.1 vCPU-minutes.", "A calculation may also rest on runs that weren't added for it."]}}